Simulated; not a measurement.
{"formula": "SnMoO4", "space_group": "I4_1md", "property": "Raman spectrum", "method": {"name": "harmonic modes at Γ, from force constants by displacements in r²SCAN", "program": "The DFT code, with our own scripts for the modes and their symmetries", "known_error": "In our tests on 8 metals, half of 23 measured Raman lines were met within 2.1%, but three were 13 to 15% off."}, "notes": ["Only a few kinds of bond are examined in naming a mode's motion, so it may also stretch others.", "The lines' areas aren't calculated.", "Scattering by magnons is left out.", "The k-points can move a metal's low modes far: in our tests a denser mesh raised one by half in one metal, and made a large imaginary one real in another.", "The values leave out spin–orbit coupling.", "The remaining notes are on the crystal's structure and ground state.", "Without a U, r²SCAN can turn an insulating oxide or halide with moments into a metal.", "r²SCAN can give a metal moments that are too large, or that the real one lacks, and can choose the wrong order."], "caution": "Some of these results are doubtful; see the notes after them.", "values": {"lines_allowed_by_symmetry": 22, "strongest_line_cm-1": null, "strongest_line_percent_of_area": null, "strongest_line_efficiency_1e-9_per_cm_per_sr": null, "total_efficiency_1e-9_per_cm_per_sr": null, "lines": [{"frequency_cm-1": 124, "symmetry": "E", "kinetic_energy_and_motion": "Sn 44%, Mo 34%, O 22%"}, {"frequency_cm-1": 142, "symmetry": "B2", "kinetic_energy_and_motion": "O 100%"}, {"frequency_cm-1": 159, "symmetry": "B1", "kinetic_energy_and_motion": "Sn 58%, Mo 36%"}, {"frequency_cm-1": 211, "symmetry": "E", "kinetic_energy_and_motion": "Sn 51%, Mo 44%"}, {"frequency_cm-1": 246, "symmetry": "E", "kinetic_energy_and_motion": "O 80%, Sn 19%"}, {"frequency_cm-1": 283, "symmetry": "B2", "kinetic_energy_and_motion": "O 100%"}, {"frequency_cm-1": 298, "symmetry": "E", "kinetic_energy_and_motion": "Mo 58%, Sn 35%"}, {"frequency_cm-1": 311, "symmetry": "E", "kinetic_energy_and_motion": "O 76%, Mo 22%"}, {"frequency_cm-1": 311, "symmetry": "B1", "kinetic_energy_and_motion": "Mo 57%, Sn 37%"}, {"frequency_cm-1": 315, "symmetry": "A1", "kinetic_energy_and_motion": "Sn 53%, Mo 38%"}, {"frequency_cm-1": 437, "symmetry": "A1", "kinetic_energy_and_motion": "O 71%, Mo 27%; stretches Mo–O"}, {"frequency_cm-1": 449, "symmetry": "E", "kinetic_energy_and_motion": "O 99%; stretches Sn–O"}, {"frequency_cm-1": 468, "symmetry": "B1", "kinetic_energy_and_motion": "O 95%; stretches Mo–O and Sn–O"}, {"frequency_cm-1": 493, "symmetry": "E", "kinetic_energy_and_motion": "O 95%; stretches Mo–O"}, {"frequency_cm-1": 501, "symmetry": "B1", "kinetic_energy_and_motion": "O 97%; stretches Mo–O"}, {"frequency_cm-1": 512, "symmetry": "E", "kinetic_energy_and_motion": "O 98%; stretches Mo–O and Sn–O"}, {"frequency_cm-1": 518, "symmetry": "A1", "kinetic_energy_and_motion": "O 98%; stretches Sn–O and Mo–O"}, {"frequency_cm-1": 590, "symmetry": "B1", "kinetic_energy_and_motion": "O 97%; stretches Mo–O and Sn–O"}, {"frequency_cm-1": 611, "symmetry": "A1", "kinetic_energy_and_motion": "O 100%; stretches Mo–O and Sn–O"}, {"frequency_cm-1": 615, "symmetry": "E", "kinetic_energy_and_motion": "O 94%; stretches Sn–O"}, {"frequency_cm-1": 694, "symmetry": "A1", "kinetic_energy_and_motion": "O 99%; stretches Sn–O and Mo–O"}, {"frequency_cm-1": 734, "symmetry": "B1", "kinetic_energy_and_motion": "O 99%; stretches Sn–O"}], "optical_modes_by_where_symmetry_allows_them": {"Raman": "6B1 + 2B2", "Raman and infrared": "5A1 + 9E", "neither Raman nor infrared": "2A2"}}, "structure": {"cell": {"a": 6.639, "c": 6.411}, "sites": [["Sn", "4a", 0, 0, 0], ["Mo", "4a", 0, 0, 0.5002], ["O", "8b", 0, 0.1931, 0.2509], ["O", "8b", 0, 0.1977, 0.7454]], "relaxed_in": "r²SCAN", "starting_structure": "a calculated one, made by putting other elements into a structure from the Materials Project or the Crystallography Open Database and relaxing it with the learned potential PET-OMat"}, "ground_state": {"method": "r²SCAN", "program": "dft", "energy_above_hull_meV_per_atom": 72, "magnetic_order": "ferromagnetic"}, "notes_on_the_results": {"notes": ["In r²SCAN the crystal has no gap, so any laser would be in resonance.", "A separate calculation of its harmonic spectrum, by frozen waves, found no imaginary mode at its own wavevectors."]}, "run_times": {"this_property": ["r²SCAN finite-difference Γ-point phonons with their ground state (12 atoms, 9×9×9 k-mesh, spin-polarised): 9.5 min on 16 vCPUs (AMD EPYC)."]}}